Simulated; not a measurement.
{"formula": "LiTlI4", "space_group": "I-4", "property": "relaxed structure and formation energy", "method": {"name": "r²SCAN+rVV10", "program": "dft"}, "notes": ["A learned potential took the relaxation's first steps, and DFT finished it. No distortion of lower symmetry was looked for, except any that an order of spins or orbitals brings, so the crystal may be unstable against one.", "The values with spin–orbit coupling rest on a further run, with no atom moved. All the others leave it out.", "The hull is built from a list of measured and predicted phases of these elements, in the same method. Most of those were relaxed by a learned potential and then loosely by DFT, which in a few left the potential's cell as it was.", "Without spin–orbit coupling, which lowers free atoms of Tl, Pb, Bi and Po, the cohesive energy is too high.", "The formation energy is relative to bcc Li, hcp Tl and solid I₂.", "The gap of a halide in r²SCAN+rVV10 is typically 25 to 35% too narrow, by our tests.", "With spin–orbit coupling a gap in r²SCAN+rVV10 is usually too narrow, so it needn't be nearer the real one than the gap without."], "structure": {"cell": {"a": 6.266, "c": 12.185}, "sites": [["Li", "2a", 0, 0, 0], ["Tl", "2c", 0, 0.5, 0.25], ["I", "8g", 0.2498, 0.2273, 0.381]], "relaxed_in": "r²SCAN+rVV10", "before_relaxation": {"source": "a calculated one from the Alexandria database", "space_group": "I-4", "cell": {"a": 6.836, "c": 11.899}, "sites": [["Li", "2a", 0, 0, 0], ["Tl", "2c", 0, 0.5, 0.25], ["I", "8g", 0.2419, 0.2558, 0.385]]}}, "values": {"formation_energy_eV_per_atom": -0.662, "energy_above_hull_meV_per_atom": 49, "cohesive_energy_eV_per_atom": 2.29, "band_gap_eV": 1.49, "gap_is_direct": false, "least_direct_gap_eV": 1.57, "density_g_per_cm3": 4.99, "volume_Å3_per_atom": 39.87, "magnetic_order": "none", "formation_energy_with_spin_orbit_eV_per_atom": -0.655, "band_gap_with_spin_orbit_eV": 1.25, "least_direct_gap_with_spin_orbit_eV": 1.3, "dimensions_of_bonding": 3, "is_polar": false, "nearest_neighbours_Å": {"Li–I": 2.74, "Tl–I": 2.81}, "neighbours": {"Li": "4 I at 2.74 Å [LiI₄ tetrahedron, angles 106 to 116°]", "Tl": "4 I at 2.81 Å [TlI₄ tetrahedron]", "I": "1 Li at 2.74 Å and 1 Tl at 2.81 Å"}, "lowest_mixture_of_other_formulas": [{"formula": "TlI3", "space_group": "Pnma", "share_of_atoms": 0.667, "formation_energy_eV_per_atom": -0.383, "structure_is_from": "the Materials Project"}, {"formula": "LiI", "space_group": "Fm-3m", "share_of_atoms": 0.333, "formation_energy_eV_per_atom": -1.365, "structure_is_from": "the Materials Project"}], "energy_above_that_mixture_meV_per_atom": 49}, "notes_on_the_results": {"notes": ["Through its 4 I, Li shares corners with 4 Tl. Through its 4 I, Tl shares corners with 4 Li.", "Another structure of this formula, one built by analogy with a form of LiInI₄, in space group P2_1/c, lies 4 meV per atom below the crystal, which counts as a tie, and its volume is about 5% smaller.", "No moments survive from a start with parallel spins.", "The band gap is indirect, from Γ to the zone-boundary point k = (0, 0, 1). The least direct gap lies at Γ. Here k is in the reciprocal axes of the conventional cell."], "on_the_method": {"known_error": "On compounds with a large volume per atom in our tests, it missed measured formation enthalpies by 0.06 eV per atom and volumes by 1.7% on average. Its competing phases and elements may have used any of our builds. Put on one zero, their energies agreed within 0.13 meV per atom in nine of ten, but about one magnetic run in fifty ended in another state."}}, "run_times": {"relaxation_and_ground_state": ["The learned potential PET-MAD, first guess at the structure, which DFT may not use (6 atoms): 12 s on 4 vCPUs (Intel Xeon).", "r²SCAN+rVV10 single point, 2 runs (6 atoms): 6 s (32 k-points) and 12 s (36 k-points, spin-polarised) on 4 vCPUs (Intel Xeon).", "r²SCAN+rVV10 relaxation (6 atoms, 36 k-points, 7 steps): 14 s on 4 vCPUs (Intel Xeon).", "r²SCAN+rVV10 relaxation (6 atoms, 144 k-points, 5 steps): 12 s on 16 vCPUs (Intel Xeon).", "r²SCAN+rVV10 single point with band energies, 2 runs (6 atoms, 36 k-points): 7 s (bands at 12 k-points) and 14 s (bands at 62 k-points) on 4 vCPUs (Intel Xeon).", "r²SCAN+rVV10+SOC single point with band energies (6 atoms, 32 k-points, bands at 8 k-points): 17 s on 4 vCPUs (Intel Xeon).", "r²SCAN+rVV10+SOC single point with band energies (6 atoms, 32 k-points, with a search for the band edges over many further k-points): 5 s on 16 vCPUs (AMD EPYC).", "Together these used 10 vCPU-minutes."]}}